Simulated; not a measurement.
{"formula": "CuGaTe2", "space_group": "I-42d", "property": "a first look at the mean thermal expansion and, from orthorhombic up, each axis's", "method": {"name": "quasi-harmonic phonons in a learned potential, starting from the crystal as relaxed in r²SCAN+rVV10", "program": "the learned potential PET-OMAD", "settings": {"potential": "PET-OMAD"}, "run_in": "PET-OMAD", "by_quantity": ["bulk modulus: PET-OMAD, Reuss's bound at 300 K, on a structure that the potential relaxed and DFT didn't", "Grüneisen parameter: PET-OMAD, quasi-harmonic to first order, on a structure that the potential relaxed and DFT didn't, at 300 K", "heat capacity: PET-OMAD, quasi-harmonic to first order, at constant pressure, on a structure that the potential relaxed and DFT didn't, at 300 K", "linear thermal expansion: PET-OMAD, quasi-harmonic to first order, on a structure that the potential relaxed and DFT didn't, at 300 K; a mean over directions", "mean linear thermal expansion: PET-OMAD, quasi-harmonic to first order, on a structure that the potential relaxed and DFT didn't; a mean over directions"], "in_general": "The potential, not DFT, relaxes the crystal, whose phonons are calculated with it pulled and pushed. Grüneisen's relation gives the expansion, at the volume of 0 K. A potential's phonons can change erratically with strain. Which axis expands most is often wrong. The potential gives the forces and stresses. Our own scripts relax the crystal and take its compliance and force constants by finite differences, phonopy interpolates those, and the scripts sum over the modes.", "caveats": ["In our test PET-OMAD ranked the axes rightly for only 11 of 22 crystals. It leaves out electrons, spins, defects, melting and other changes of phase, and any anharmonicity beyond the modes' shift with strain.", "This first-order formula was chosen here over the full quasi-harmonic one because it matched measured expansions better, and this crystal may have been among those compared."]}, "caution": "Some of these results are doubtful; see the notes after them.", "structure": {"cell": {"a": 6.002, "c": 11.954}, "sites": [["Cu", "4a", 0, 0, 0], ["Ga", "4b", 0, 0, 0.5], ["Te", "8d", 0.2382, 0.25, 0.125]], "relaxed_in": "r²SCAN+rVV10", "starting_structure": "a calculated one from the Materials Project"}, "values": {"mean_linear_thermal_expansion_at_300_K_by_a_learned_potential_in_10⁻⁶/K": 8.9, "mean_linear_thermal_expansion_from_300_to_1000_K_by_a_learned_potential_in_10⁻⁶/K": 9.3, "mean_Grüneisen_parameter_at_300_K_by_a_learned_potential": 0.95, "thermal_pressure_coefficient_at_300_K_by_a_learned_potential_in_MPa/K": 1.4, "Reuss_bulk_modulus_at_300_K_by_a_learned_potential_in_GPa": "51.7 (and 53.1 at 0 K without vibrations)", "heat_capacity_at_constant_pressure_at_300_K_by_a_learned_potential_in_J/(K·mol_of_atoms)": 24.2, "thermal_expansion_along_a_at_300_K_by_a_learned_potential_in_10⁻⁶/K": 13.7, "thermal_expansion_along_b_at_300_K_by_a_learned_potential_in_10⁻⁶/K": 13.7, "thermal_expansion_along_c_at_300_K_by_a_learned_potential_in_10⁻⁶/K": -0.7}, "notes_on_the_results": {"notes": ["Thermal expansion, quasi-harmonic to first order, in the learned potential PET-OMAD, which learned PBEsol. The potential itself relaxed the crystal, to 26.93 Å³ per atom, and every value here is for that structure, which DFT didn't relax. The phonons are on a dense mesh, with the crystal pulled and pushed a little. The axes are those of its cell in I-42d, with a = 6.00 and c = 11.96 Å. The values along them are very unsure: the length of our pulls alone can part two equivalent directions by 10 × 10⁻⁶/K, as it did when hcp Zr was treated as orthorhombic. In our test PET-OMAD ranked the axes rightly for only 11 of 22 crystals. It leaves out electrons, spins, defects, melting and other changes of phase, and any anharmonicity beyond the modes' shift with strain.", "At 300 K the mean linear coefficient is 8.9 × 10⁻⁶/K: 13.7 across c and −0.7 along c. The mean coefficient is 5.0 at 100 K, 8.1 at 200 K, 9.1 at 400 K, 9.3 at 500 K, 9.4 at 700 K and 9.5 at 1000 K, and averages 9.3 from 300 to 1000 K. The modes and the stiffness are kept as at 0 K, so a real crystal's coefficient usually rises further when hot.", "At 300 K the coefficient is the mean Grüneisen parameter, 0.95, times the heat capacity, 1.47 J/(K cm³), over three times the bulk modulus, 52.5 GPa by Reuss's bound, all at the volume that zero-point motion gives at 0 K. The first two multiply to the thermal pressure coefficient, by which the pressure rises at fixed volume: 1.40 MPa/K.", "The lowest third of the modes, at 53 cm⁻¹ on average and with 60% of their kinetic energy on Te, have a Grüneisen parameter of −0.77, and add −2.5 × 10⁻⁶/K to the mean coefficient. For the middle third (141 cm⁻¹, 54% on Te) those are 1.81 and 5.6, and for the highest (194 cm⁻¹, 48% on Ga) 1.89 and 5.7.", "Modes with a negative Grüneisen parameter, which stiffen as the crystal swells, take 2.6 × 10⁻⁶/K from the mean coefficient, which is 23% of what the rest adds. They lie at 52 cm⁻¹ on average, with 60% of their kinetic energy on Te.", "If the cell were held, the thermal pressure would grow by 1.53 across c and 1.13 along c, in MPa/K. The compliances that turn that into strain, at the volume of 0 K, are S₁₁ + S₁₂ = 16.4, S₁₃ = −10.1 and S₃₃ = 26.6 per TPa.", "Zero-point motion changes the static crystal's volume by +0.41%, and warming to 300 K by a further +0.50%. That takes the bulk modulus from the static crystal's 53.1 GPa to 51.7. The heat capacity at 300 K is 24.0 J/(K·mol of atoms) at constant volume, and 24.2 at constant pressure."], "on_the_method": {"caveats": ["The phonons are on a dense mesh, with the crystal pulled and pushed a little. The axes are those of its cell in I-42d, with a = 6.00 and c = 11.96 Å. The values along them are very unsure: the length of our pulls alone can part two equivalent directions by 10 × 10⁻⁶/K, as it did when hcp Zr was treated as orthorhombic."]}}, "run_times": {"this_calculation": ["The learned potential PET-OMAD, relaxation (8 atoms): 10 s on 4 vCPUs (Intel Xeon).", "The learned potential PET-OMAD, relaxation, and quasi-harmonic phonons in supercells (8-atom unit cell): 71 s on 4 vCPUs (Intel Xeon).", "Together these used 5.4 vCPU-minutes."]}}